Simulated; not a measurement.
{"formula": "K2NaBiO4", "space_group": "I-4", "property": "relaxed structure and formation energy", "method": {"name": "r²SCAN", "program": "dft", "known_error": "On oxides and halides in our tests, it missed measured formation enthalpies by 0.07 eV per atom and volumes by 1% on average. Its competing phases and elements may have used any of our builds. Put on one zero, their energies agreed within 0.13 meV per atom in nine of ten, but about one magnetic run in fifty ended in another state."}, "notes": ["A learned potential took the relaxation's first steps, and DFT finished it. No distortion of lower symmetry was looked for, except any that an order of spins or orbitals brings, so the crystal may be unstable against one.", "The values with spin–orbit coupling rest on a further run, with no atom moved. All the others leave it out. In our tests on four compounds of Pb, formation energies lay 0.12 eV per atom below measured enthalpies on average without the coupling, and 0.03 below with it.", "The hull is built from a list of measured and predicted phases of these elements, in the same method. Most of those were relaxed by a learned potential and then loosely by DFT, which in a few left the potential's cell as it was.", "Without spin–orbit coupling, which lowers free atoms of Tl, Pb, Bi and Po, the cohesive energy is too high.", "A label such as K1 counts that element's sites, in the structure's order.", "The formation energy is relative to bcc K, bcc Na, rhombohedral Bi and O₂ molecules.", "The gap in r²SCAN is typically 20 to 30% too narrow, by our tests."], "values": {"formation_energy_eV_per_atom": -1.397, "energy_above_hull_meV_per_atom": 71, "cohesive_energy_eV_per_atom": 3.45, "band_gap_eV": 2.18, "gap_is_direct": true, "least_direct_gap_eV": 2.18, "density_g_per_cm3": 4.11, "volume_Å3_per_atom": 18.9, "magnetic_order": "none", "formation_energy_with_spin_orbit_eV_per_atom": -1.35, "band_gap_with_spin_orbit_eV": 2.2, "least_direct_gap_with_spin_orbit_eV": 2.2, "dimensions_of_bonding": 3, "is_polar": false, "nearest_neighbours_Å": {"Bi–O": 2.01, "Na–O": 2.26, "K–O": 2.61}, "neighbours": {"K1": "4 O at 2.61 Å [KO₄, with angles of 97 and 141°]", "K2": "8 O (4 at 2.93 and 4 at 3.29 Å) [distorted KO₈ triangular dodecahedron]", "Na": "4 O at 2.26 Å [NaO₄, with angles of 99 and 134°]", "Bi": "4 O at 2.01 Å [BiO₄ tetrahedron, angles 106 to 116°]", "O": "1 Bi at 2.01 Å, 1 Na at 2.26 Å and 3 K (1 at 2.61, 1 at 2.93 and 1 at 3.29 Å)"}, "shortest_distances_of_other_pairs_Å": {"K–K": 3.68, "K–Na": 3.68, "K–Bi": 3.68, "Na–Bi": 3.68}, "lowest_mixture_of_other_formulas": [{"formula": "K3BiO4", "space_group": "P-1", "share_of_atoms": 0.667, "formation_energy_eV_per_atom": -1.434, "structure_is_from": "the Materials Project"}, {"formula": "Na3BiO4", "space_group": "P2/c", "share_of_atoms": 0.333, "formation_energy_eV_per_atom": -1.527, "structure_is_from": "the Materials Project"}], "energy_above_that_mixture_meV_per_atom": 68}, "structure": {"cell": {"a": 6.249, "c": 7.744}, "sites": [["K", "2a", 0, 0, 0], ["K", "2c", 0, 0.5, 0.25], ["Na", "2b", 0, 0, 0.5], ["Bi", "2d", 0, 0.5, 0.75], ["O", "8g", 0.1702, 0.287, 0.6134]], "relaxed_in": "r²SCAN", "before_relaxation": {"source": "a calculated one from the Alexandria database", "space_group": "I-4", "cell": {"a": 6.209, "c": 8.5}, "sites": [["K", "2a", 0, 0, 0], ["K", "2c", 0, 0.5, 0.25], ["Na", "2b", 0, 0, 0.5], ["Bi", "2d", 0, 0.5, 0.75], ["O", "8g", 0.1752, 0.2816, 0.6233]]}}, "notes_on_the_results": {"notes": ["Through its 4 O, Na shares corners with 4 Bi. Through its 4 O, Bi shares corners with 4 Na. That count leaves out K.", "The crystal lies 71 meV per atom above another structure of this formula, one from our own calculations in space group P2/c. That structure has a formation energy of −1.468 eV per atom and 15.5 Å³ per atom, and is listed with 16 atoms in its primitive cell. On its own mesh of k-points, that structure's gap is 1.6 eV in r²SCAN.", "No moments survive from a start with parallel spins.", "The band gap is direct, at Γ."]}, "run_times": {"relaxation_and_ground_state": ["The learned potential PET-MAD, first guess at the structure, which DFT may not use (8 atoms): 14 s on 4 vCPUs (AMD EPYC).", "r²SCAN single point, 3 runs (8 atoms): from 7 s (4×4×4 k-mesh) to 16 s (288 k-points) on 4 vCPUs (Intel Xeon), summing to 36 s.", "r²SCAN relaxation (8 atoms, 4×4×4 k-mesh, 7 steps): 25 s on 4 vCPUs (Intel Xeon).", "r²SCAN single point with band energies, 2 runs (8 atoms, 4×4×4 k-mesh): 8 s (bands at 3 k-points) and 26 s (bands at 75 k-points) on 4 vCPUs (Intel Xeon).", "r²SCAN+SOC single point with band energies (8 atoms, 4×4×4 k-mesh, bands at 8 k-points): 12 s on 4 vCPUs (Intel Xeon).", "Together these used 8.1 vCPU-minutes."]}}